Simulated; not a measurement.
{"formula": "NbV2Si6", "space_group": "C222", "property": "relaxed structure and formation energy", "method": {"name": "r²SCAN", "program": "dft", "known_error": "On alloys and other crystals with few anions or none in our tests, it missed measured formation enthalpies by 0.05 eV per atom and volumes by 1.5% on average. Its competing phases and elements may have used any of our builds. Put on one zero, their energies agreed within 0.13 meV per atom in nine of ten, but about one magnetic run in fifty ended in another state."}, "notes": ["A learned potential took the relaxation's first steps, and DFT finished it. No distortion of lower symmetry was looked for, except any that an order of spins or orbitals brings, so the crystal may be unstable against one.", "The hull is built from a list of measured and predicted phases of these elements, in the same method. Most of those were relaxed by a learned potential and then loosely by DFT, which in a few left the potential's cell as it was.", "In our tests the cohesive energies of 22 transition metals missed by 0.4 eV per atom on average, and a compound carries its elements' errors in proportion.", "The states at the Fermi level are averaged over about 0.1 eV.", "A label such as Si1 counts that element's sites, in the structure's order.", "The formation energy is relative to bcc Nb, bcc V and diamond Si.", "Our list of phases has no other structure of this formula, so none was compared."], "structure": {"cell": {"a": 4.655, "b": 7.988, "c": 6.412}, "sites": [["Nb", "2a", 0, 0, 0], ["V", "4k", 0.25, 0.25, 0.6679], ["Si", "4g", 0, 0.3382, 0], ["Si", "8l", 0.2377, 0.4164, 0.3397]], "relaxed_in": "r²SCAN", "before_relaxation": {"source": "a calculated one from the Alexandria database", "space_group": "C222", "cell": {"a": 4.683, "b": 8.041, "c": 6.457}, "sites": [["Nb", "2a", 0, 0, 0], ["V", "4k", 0.25, 0.25, 0.6676], ["Si", "4g", 0, 0.3376, 0], ["Si", "8l", 0.2387, 0.4165, 0.3395]]}}, "values": {"formation_energy_eV_per_atom": -0.46, "energy_above_hull_meV_per_atom": 28, "cohesive_energy_eV_per_atom": 5.32, "band_gap_eV": 0.0, "states_at_fermi_level_per_eV_per_atom": 0.5, "unenhanced_sommerfeld_coefficient_mJ_per_K2_per_mol_of_atoms": 1.17, "density_g_per_cm3": 5.06, "volume_Å3_per_atom": 13.24, "magnetic_order": "none", "dimensions_of_bonding": 3, "is_polar": false, "nearest_neighbours_Å": {"Si–Si": 2.45, "V–Si": 2.49, "Nb–Si": 2.58}, "neighbours": {"Nb": "10 Si (4 at 2.58, 4 at 2.66 and 2 at 2.70 Å) and 4 V at 3.14 Å", "V": "10 Si at 2.49 to 2.73 Å, 2 Nb at 3.14 Å and 2 V at 3.17 Å", "Si1": "5 Si (2 at 2.52, 1 at 2.58 and 2 at 2.72 Å), 2 V at 2.53 Å and 3 Nb (2 at 2.66 and 1 at 2.70 Å)", "Si2": "5 Si at 2.45 to 2.78 Å, 4 V at 2.49 to 2.73 Å and 1 Nb at 2.58 Å"}, "lowest_mixture_of_other_formulas": [{"formula": "VSi2", "space_group": "P6_222", "share_of_atoms": 0.667, "formation_energy_eV_per_atom": -0.464, "structure_is_from": "the Materials Project"}, {"formula": "NbSi2", "space_group": "P6_422", "share_of_atoms": 0.333, "formation_energy_eV_per_atom": -0.535, "structure_is_from": "the Materials Project"}], "energy_above_that_mixture_meV_per_atom": 28}, "notes_on_the_results": {"notes": ["The relaxed crystal is itself among the listed phases, one from Alexandria.", "No lower state came from starting with parallel or opposed spins."]}, "run_times": {"relaxation_and_ground_state": ["The learned potential PET-OMat, first guess at the structure, which DFT may not use (9 atoms): 10 s on 4 vCPUs (Intel Xeon).", "r²SCAN single point, 6 runs (9 atoms): from 10 s (288 k-points, light settings) to 22 s (768 k-points) on 4 vCPUs (AMD EPYC), summing to 99 s.", "r²SCAN single point, 5 runs (spin-polarised, light settings): from 8 s to 13 s (both of those: 18 atoms, 144 k-points) on 16 vCPUs (AMD EPYC), summing to 53 s.", "r²SCAN relaxation (9 atoms, 320 k-points, 6 steps): 9 s on 16 vCPUs (AMD EPYC).", "r²SCAN single point with band energies (9 atoms, 360 k-points, bands at 301 k-points): 12 s on 16 vCPUs (AMD EPYC).", "Together these used 27 vCPU-minutes."]}}